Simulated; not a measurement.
{"formula": "KNaOsF6", "space_group": "P312", "property": "effective masses", "method": {"name": "r²SCAN without spin–orbit coupling or phonons, as the bare bands' conductivity masses, averaged over each edge's carriers at 300 K", "program": "The DFT code and BoltzTraP2 26.3.1"}, "notes": ["A carrier's mass is the harmonic mean over directions.", "The distance to the next band is the least at one k-point, among the states within 0.1 eV of the edge.", "The masses are averaged over magnetic domains.", "A density-of-states mass is that of one band with both spins which would hold as many carriers.", "Spin–orbit coupling on its heavy atoms can change the masses markedly.", "The moments are held in their order, which a real crystal may have lost at 300 K. Another order, even of nearly the same energy, can halve or double a heavy mass.", "Values are capped at 50 mₑ. A heavier mass is only rough, and the interpolation's noise can make it far too light.", "Coordinates of k are in the reciprocal axes of the conventional cell.", "The remaining notes are on the crystal's structure and ground state.", "The magnetic orders were compared without spin–orbit coupling, which is strong on Os, and can change which is lowest.", "r²SCAN can choose the wrong magnetic order, or give one to a crystal that really has none."], "caution": "Some of these results are doubtful; see the notes after them.", "structure": {"cell": {"a": 5.726, "c": 5.4}, "sites": [["K", "1a", 0, 0, 0], ["Na", "1d", "1/3", "2/3", 0.5], ["Os", "1f", "2/3", "1/3", 0.5], ["F", "6l", 0.3859, 0.0435, 0.6983]], "relaxed_in": "r²SCAN", "starting_structure": "a calculated one from the Alexandria database"}, "values": {"electron_mass_mₑ": "over 50", "electron_masses_by_direction_mₑ": {"in the ab plane": "over 50", "along c": "over 50"}, "electron_density_of_states_mass_mₑ": 23, "effective_density_of_conduction_states_at_300_K_per_cm3": 2.9e+21, "conduction_bottom_at": "near k = (0.28, 0.28, 0.36)", "distance_to_the_next_conduction_band_of_its_spin_eV": 0.0, "distance_to_the_conduction_bottom_of_the_other_spin_eV": 2.19, "hole_mass_mₑ": "over 50", "hole_masses_by_direction_mₑ": {"in the ab plane": "over 50", "along c": "over 50"}, "hole_density_of_states_mass_mₑ": 18, "effective_density_of_valence_states_at_300_K_per_cm3": 1.9e+21, "valence_top_at": "L", "distance_to_the_next_valence_band_of_its_spin_eV": "over 3", "distance_to_the_valence_top_of_the_other_spin_eV": 0.62}, "ground_state": {"method": "r²SCAN", "program": "dft", "energy_above_hull_meV_per_atom": 41, "magnetic_order": "ferromagnetic", "kind_of_order_is_decided_in_this_method": false}, "notes_on_the_results": {"notes": ["Electrons, whose edge lies at a point near k = (0.28, 0.28, 0.36): 71 mₑ in the ab plane and 110 along c, with a harmonic mean of 81. Their density-of-states mass, that of one band with both spins which would hold as many carriers as all their valleys do, is 23.5 mₑ. At the edge's own wavevector, the next band of its spin lies 0.07 eV higher. Among the states within 0.1 eV of the edge, that vertical distance falls to zero. The other spin's edge lies about 2.19 eV higher.", "Holes, whose edge lies at L: 78 mₑ in the ab plane and 150 along c, with a harmonic mean of 93. Their density-of-states mass, that of one band with both spins which would hold as many carriers as all their valleys do, is 18.1 mₑ. At the edge's own wavevector, the next band of its spin lies 4.40 eV lower. Among the states within 0.1 eV of the edge, that vertical distance falls to about 4.34 eV. The other spin's edge lies about 0.62 eV lower.", "The gap of these bands, 0.74 eV, is well under HSE06's, 2.32, so their edges may be other states than the real ones, or have other shapes.", "The remaining notes are on the crystal's structure and ground state.", "The magnetic order is undecided, since the lowest states are too close to rank with confidence.", "A distortion to a lower symmetry strains the crystal by up to 1.3% and shifts atoms by up to 0.05 Å, which is averaged out in the structure that is given.", "Without a U, the gap in r²SCAN of a compound with moments on an open d shell can be several times too narrow.", "By the formula's charges, its Os has four 5d electrons, and in an octahedron spin–orbit coupling usually leaves such an ion with no moment (J = 0). So the real crystal may well have no moments on Os, and no order of them. In our tests K₂OsBr₆ and Ba₂YIrO₆ kept their moments even with the coupling, though both are really non-magnetic (Warzanowski et al., doi:10.1103/PhysRevB.108.125120, 2023; and Hammerath et al., arXiv:1707.06027, 2017)."], "on_the_method": {"known_error": "We have no test on magnets or on bands as narrow as its electrons' and holes', whose masses depend strongly on the functional, and whose real carriers often hop as small polarons."}}, "run_times": {"this_property": ["r²SCAN single point with band energies, 4 runs (9 atoms, 256 k-points, spin-polarised): from 22 s (bands at 40 k-points) to 51 s (bands at 320 k-points) on 16 vCPUs (Intel Xeon), summing to 2.6 min.", "BoltzTraP2, band interpolation and Boltzmann transport (9 atoms, 3 bands, 103 irreducible k-points): 4 s on 4 vCPUs (Intel Xeon).", "Together these used 42 vCPU-minutes."]}}